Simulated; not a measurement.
{"formula": "Gd6PuO12", "space_group": "R-3", "property": "relaxed structure and formation energy", "method": {"name": "r²SCAN+U (U = 1 eV on Pu)", "program": "dft", "known_error": "On 18 oxides and halides of Np and Pu in our tests, each left out of the fit of its elements' energies, it missed measured formation enthalpies by 0.04 eV per atom on average, but, partly against estimated enthalpies, it put some halides 0.05 to 0.27 too low."}, "notes": ["A learned potential took the relaxation's first steps, and DFT finished it. No distortion of lower symmetry was looked for, except any that an order of spins or orbitals brings, so the crystal may be unstable against one.", "The values with spin–orbit coupling rest on a further run, with no atom moved and the spins started along c. All the others leave it out.", "The hull is built from a list of measured and predicted phases of these elements, in the same method. Most of those were relaxed by a learned potential and then loosely by DFT, which in a few left the potential's cell as it was.", "The energies of the metals with a U, and of O₂, F₂ and Cl₂, each have a shift that is fitted to measured formation enthalpies.", "The density takes Pu's mass number as 244.", "A label such as O1 counts that element's sites, in the structure's order.", "The formation energy is relative to ferromagnetic hcp Gd, Pu's fitted energy and O₂'s fitted energy.", "Our list of phases has no other structure of this formula, so none was compared.", "The moments on plutonium are the spins alone, without the orbital moment, which opposes the spin and is usually as large or larger. The real moments on plutonium, and their order, may be quite different, or they may vanish.", "Plutonium has no stable isotope, so this crystal is radioactive.", "Its gap is called direct or indirect in the zone of the magnetic cell, which is twice as large as the crystal's primitive cell and folds its bands.", "The formation energy isn't corrected for spin–orbit coupling.", "In our tests on NpO₂ and PuO₂, the gap in r²SCAN+U was 0.9 to 1.4 eV too narrow (against the measured gaps in McCleskey et al., J. Appl. Phys. 113, 013515, 2013).", "r²SCAN+U can choose the wrong magnetic order, or give one to a crystal that really has none."], "caution": "Some of these results are doubtful; see the notes after them.", "values": {"formation_energy_eV_per_atom": -3.636, "energy_above_hull_meV_per_atom": 0, "band_gap_eV": 1.47, "gap_is_direct": true, "least_direct_gap_eV": 1.47, "density_g_per_cm3": 8.27, "volume_Å3_per_atom": 14.59, "magnetic_order": "antiferromagnetic", "kind_of_order_is_decided_in_this_method": true, "net_moment_μB_per_formula_unit": 0.0, "band_gap_with_spin_orbit_eV": 1.43, "dimensions_of_bonding": 3, "is_polar": false, "nearest_neighbours_Å": {"Pu–O": 2.08, "Gd–O": 2.25}, "neighbours": {"Gd": "7 O at 2.25 to 2.71 Å", "Pu": "6 O at 2.08 Å [PuO₆ octahedron, angles 84 to 96°]", "O1": "4 Gd (1 at 2.25, 2 at 2.30 and 1 at 2.33 Å)", "O2": "1 Pu at 2.08 Å and 3 Gd (2 at 2.42 and 1 at 2.71 Å)"}, "shortest_distances_of_other_pairs_Å": {"Gd–Gd": 3.61, "Gd–Pu": 3.7}, "lowest_mixture_of_other_formulas": [{"formula": "Gd2O3", "space_group": "Ia-3", "share_of_atoms": 0.526, "formation_energy_eV_per_atom": -3.81, "structure_is_from": "the Materials Project"}, {"formula": "Gd2Pu3O10", "space_group": "P1", "share_of_atoms": 0.263, "formation_energy_eV_per_atom": -3.488, "structure_is_by_analogy": true}, {"formula": "GdO2", "space_group": "C2/m", "share_of_atoms": 0.21, "formation_energy_eV_per_atom": -3.223, "structure_is_by_analogy": true}], "energy_above_that_mixture_meV_per_atom": -35}, "structure": {"cell": {"a": 10.038, "c": 9.528}, "sites": [["Gd", "18f", 0.041, 0.2533, 0.6429], ["Pu", "3a", 0, 0, 0], ["O", "18f", 0.0327, 0.2226, 0.4], ["O", "18f", 0.0401, 0.1948, 0.8891]], "relaxed_in": "r²SCAN+U (U = 1 eV on Pu)", "before_relaxation": {"source": "a guess, made by putting other elements into another crystal's structure, and relaxing or resizing it with learned potentials", "space_group": "R-3", "cell": {"a": 10.029, "c": 9.532}, "sites": [["Gd", "18f", 0.0415, 0.2534, 0.6434], ["Pu", "3a", 0, 0, 0], ["O", "18f", 0.0331, 0.2228, 0.4004], ["O", "18f", 0.0396, 0.1942, 0.8893]]}}, "notes_on_the_results": {"notes": ["Through its 7 O, Gd shares edges with 8 Gd and 1 Pu, and corners with 2 Gd and 1 Pu. Through its 6 O, Pu shares edges with 6 Gd, and corners with 6 Gd.", "The relaxed crystal is itself among the listed phases, one built by analogy with a form of Nd₆PuO₁₂.", "An order of the f orbitals strains the crystal by up to 0.2% and shifts atoms by up to 0.02 Å, which is averaged out in the structure that is given. Before that averaging, 2/3 of Gd has 7 O (6 at 2.25 to 2.42 and 1 at 2.72 Å) and 1/3 has 7 O at 2.25 to 2.68 Å.", "Occupations of the f shells' natural orbitals, out of 1 for each spin, with U = 1 eV on Pu: Pu, majority 0.99 × 2, 0.50, 0.49, 0.34, 0.20, 0.17 and minority 0.27, 0.26, 0.24, 0.14, 0.12, 0.08, 0.00. These 5f orbitals are found without spin–orbit coupling, which would mix them, so the real states are combinations of them.", "The electrons with a U may settle in several states, and this is the lowest that a search found in this cell. The orbitals with a U have less symmetry than the starting structure, and the atoms were free to follow."]}, "run_times": {"relaxation_and_ground_state": ["The learned potential PET-OMat, first guess at the structure, which DFT may not use (19 atoms): 16 s on 4 vCPUs (AMD EPYC).", "r²SCAN+U single point, 4 runs (19 atoms, 54 k-points, spin-polarised): 1.9 to 5.0 min each on 4 vCPUs (Intel Xeon), summing to 15 min.", "r²SCAN+U single point, 28 runs (spin-polarised): from 23 s (19 atoms, 36 k-points, light settings) to 3.7 min (38 atoms, 84 k-points) on 16 vCPUs, summing to 26 min.", "r²SCAN+U search for the lowest filling of the orbitals, 2 runs (19 atoms, spin-polarised, light settings): 5.0 min (18 k-points) and 15 min (3×3×3 k-mesh) on 4 vCPUs (Intel Xeon).", "r²SCAN+U search for the lowest filling of the orbitals (38 atoms, 9 k-points, spin-polarised, light settings): 28 s on 16 vCPUs (Intel Xeon).", "r²SCAN+U relaxation, 4 runs (19 atoms, spin-polarised): from 3.5 min (36 k-points, 11 steps) to 8.2 min (36 k-points, 21 steps) on 16 vCPUs (Intel Xeon), summing to 23 min.", "r²SCAN+U single point with band energies, 3 runs (38 atoms, spin-polarised): from 82 s (12 k-points, bands at 13 k-points) to 13 min (84 k-points, bands at 108 k-points) on 16 vCPUs (Intel Xeon), summing to 22 min.", "r²SCAN+U+SOC single point with band energies (38 atoms, 12 k-points, bands at 13 k-points): 28 min on 16 vCPUs (Intel Xeon).", "Together these used 29 vCPU-hours."]}}